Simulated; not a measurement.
{"material": "amorphous SiO₂/largely crystalline HfO₂ with an oxide layer of Po, at 3.6×10¹⁴ cations/cm²", "family": "thinner and thicker dipole layers between amorphous silica and largely crystalline hafnia", "design": {"dopant": "Po", "codopant": null, "share": 50, "cations": 4}, "added_cations_1e14_per_cm2": {"Po": 3.63}, "method": "Learned potentials made this structure. NEP89 quenched the two films, and PET-MAD relaxed them, and then, with every mass set to 25 u, melted the middle of the stack at 5000 K, held it at 3200 K for 4.5 ps, cooled it to 1400 K in 9 ps and then to 100 K, and relaxed it. r²SCAN at 500 eV (PAW, Γ point, dipole correction) then relaxed it for up to 12 steps, towards 0.12 eV/Å. Atoms tagged 0 stayed where the potentials put them, and those tagged 2 moved as one body. The undoped stacks' and crystalline oxides' values were calculated beforehand in the DFT code, with the same PAW files. A threshold shift is the vacuum step of a blank, which is the same stack with a layer of HfO₂, less this stack's. The blank's layer has as many cations as this one. What HSE06 adds to the blank is taken from a blank with eight. No cell was tested for whether bonds still join the silica to the hafnia.", "check_against_measurements": "At this dose the method failed its check. With La, Al and Y, mean shifts from the blank were 0.165 V off, where predicting no shift gives 0.166, though the three came out in the measured order. From the stack with no layer, which wasn't the check's zero, they were 0.05 V off. The measured values were interpolated or scaled from other doses, and the other elements and quantities are unchecked at this one. No measured shift was compared for Po.", "limits": "There is no silicon channel, gate metal or fixed charge, and the layer was put at the interface by hand. The potentials have no explicit long-range electrostatics. PET-MAD's energies favour large dipoles more than r²SCAN's do, so it probably exaggerates differences between layers. The slab's free faces can set its gap. The melt's height is fixed by an assumed volume for each oxide, which the added thickness mostly repeats.", "note": "This is one small glass. Its step scatters from glass to glass by 0.6 to 1.2 V, depending on the layer, so only the mean of many is a prediction. A state's shares are as the DFT code divides it among the atoms, and another division would give other shares.", "zero_of_the_shifts": "The blank only adds HfO₂ to HfO₂, which should shift nothing, yet its vacuum step lies 0.21 ± 0.05 V from that of the stack with no layer, for an unknown cause. So the zero of these shifts is unsure by about that much, and those from the blank were mostly more negative than the measured ones.", "threshold_shift_of_all_cells_V": {"mean": -0.795, "standard_error": 0.072, "cells": 125, "mean_from_the_stack_with_no_layer": -0.567}, "r2SCAN": {"vacuum_step_hafnia_less_silica_eV": -0.997, "slab_gap_eV": 3.016, "highest_filled_state_shares": {"Si": 0.0, "O": 0.95, "Hf": 0.04, "Po": 0.0}, "lowest_empty_state_shares": {"Si": 0.02, "O": 0.48, "Hf": 0.03, "Po": 0.46}, "threshold_shift_V": -0.866, "largest_force_left_eV_per_angstrom": 0.081, "dopants": {"Po": {"effective_coordination_number": 3.48, "oxygen_bond_angstrom": 2.064, "share_of_its_oxygens_on_Si": 0.31, "share_of_its_oxygens_on_Hf": 0.62}}, "Si_O_Si_bridges": 44, "oxygens_on_one_Si": 8, "O_O_bonds": 0}, "structure_from_the_learned_potentials": {"cell_angstrom": [10.5, 10.5, 28.0], "elements": "Si O Si O O O O O O Si O O O O Si Si O Si O Si O O O O Si O Si Si O O Si O O Si Si Si O O O Si O Si O O O Si Si Si Si O O O O O O O O O O O Si Si O O Si O O Si O O O O Hf O O O O O O O O O O O Hf Hf Hf O Hf O O O O O Hf Hf O O Hf O Hf O O O Hf O O O O Hf Hf O O Hf O O O O Hf Hf O O Hf Hf O O Hf O O Hf O O O Hf Hf O O O Hf O Hf O Hf O O O O Po O Po Po O Po O O O", "tags": "111010101100101011100001100001100000100110101101111001101110001000011100111121222112111212221112212122221211222122212111211211122111122112212222111111111111", "positions_angstrom": [[3.207, 9.555, 11.951], [10.191, 1.238, 10.52], [1.388, 0.326, 13.756], [9.895, 1.526, 6.296], [6.206, 3.411, 12.692], [2.95, 8.216, 5.573], [7.651, 9.771, 14.934], [3.954, 6.67, 8.998], [8.931, 2.959, 12.34], [9.617, 1.456, 12.041], [7.539, 0.433, 5.527], [5.524, 9.154, 5.498], [2.761, 1.083, 14.122], [8.316, 4.594, 7.939], [6.906, 8.981, 10.951], [4.426, 3.384, 8.821], [3.856, 0.562, 11.631], [7.203, 4.539, 9.076], [2.026, 2.246, 10.613], [0.412, 2.685, 6.838], [1.203, 8.597, 7.485], [1.874, 0.763, 8.463], [1.94, 2.366, 6.422], [7.096, 6.016, 9.723], [8.137, 6.32, 10.918], [10.326, 4.081, 6.273], [7.068, 9.426, 5.968], [8.041, 10.284, 8.568], [0.317, 2.795, 8.467], [5.705, 8.402, 10.049], [3.473, 2.125, 11.362], [9.375, 7.399, 7.519], [2.1, 6.208, 7.068], [9.219, 7.242, 5.901], [4.06, 9.236, 6.228], [2.875, 1.327, 7.273], [3.434, 3.144, 12.643], [3.12, 4.274, 8.493], [8.546, 5.795, 5.576], [7.549, 3.766, 11.902], [6.02, 5.502, 17.025], [1.636, 7.568, 6.295], [8.06, 7.878, 11.216], [5.764, 4.244, 8.468], [7.53, 3.508, 10.292], [7.182, 10.407, 13.526], [8.265, 1.59, 6.404], [4.279, 8.249, 9.299], [0.444, 6.714, 10.519], [4.534, 2.872, 10.353], [7.588, 10.182, 10.094], [0.289, 7.352, 5.368], [3.415, 0.221, 6.229], [9.595, 5.821, 10.462], [7.967, 4.285, 14.978], [9.588, 9.929, 8.232], [7.721, 5.376, 12.172], [3.249, 8.816, 10.462], [8.478, 0.48, 12.652], [7.849, 1.303, 7.983], [10.303, 8.498, 8.282], [2.657, 5.803, 8.542], [1.53, 5.907, 9.663], [7.112, 9.356, 7.6], [8.732, 4.411, 6.395], [4.313, 8.902, 7.779], [8.168, 8.371, 5.367], [0.959, 1.713, 9.521], [1.676, 9.854, 12.459], [0.107, 8.127, 9.807], [4.19, 2.051, 7.919], [7.878, 3.098, 5.902], [0.78, 6.198, 13.844], [9.789, 3.391, 16.896], [0.968, 5.948, 18.838], [4.97, 5.66, 14.655], [0.88, 4.308, 22.632], [7.792, 3.14, 18.654], [4.381, 4.308, 22.632], [0.881, 9.557, 22.633], [9.633, 1.898, 20.623], [4.366, 0.862, 19.046], [6.327, 1.079, 16.794], [7.881, 9.556, 22.632], [7.734, 10.078, 16.974], [3.506, 7.366, 14.764], [6.191, 6.881, 18.428], [4.382, 9.556, 22.632], [2.754, 7.181, 18.155], [6.132, 9.874, 20.813], [6.13, 1.901, 20.623], [9.632, 9.873, 20.812], [1.17, 8.432, 18.157], [4.679, 2.931, 15.3], [0.966, 4.494, 17.292], [2.63, 8.406, 22.203], [4.378, 7.116, 22.57], [6.593, 8.549, 17.549], [9.632, 3.157, 22.205], [9.323, 6.684, 14.07], [4.382, 5.741, 21.102], [7.883, 4.307, 22.633], [7.884, 7.115, 22.573], [4.383, 1.867, 22.579], [9.842, 7.268, 18.481], [2.631, 4.626, 20.814], [4.333, 6.235, 19.001], [3.831, 8.652, 13.194], [9.632, 4.621, 20.81], [6.132, 3.156, 22.206], [9.632, 8.406, 22.204], [7.866, 0.556, 18.944], [0.881, 7.115, 22.576], [4.383, 0.494, 21.107], [2.626, 7.152, 20.619], [0.823, 3.212, 18.81], [0.882, 1.866, 22.578], [2.488, 3.26, 16.899], [4.334, 4.395, 16.591], [0.673, 10.115, 17.058], [2.633, 1.904, 20.624], [0.469, 4.358, 14.828], [9.486, 2.115, 18.543], [2.631, 3.158, 22.207], [0.785, 0.677, 18.92], [1.573, 7.56, 14.944], [2.629, 1.888, 18.45], [6.133, 4.624, 20.814], [6.132, 7.149, 20.621], [6.142, 2.036, 18.564], [2.771, 5.722, 13.587], [9.484, 0.867, 16.871], [4.619, 3.313, 18.237], [7.883, 0.491, 21.105], [0.881, 5.743, 21.103], [9.335, 8.821, 17.367], [6.025, 1.0, 13.847], [7.882, 1.865, 22.575], [0.883, 0.494, 21.106], [2.666, 5.717, 16.745], [7.884, 5.74, 21.103], [9.635, 7.149, 20.621], [6.131, 8.406, 22.202], [2.633, 9.878, 20.815], [8.03, 6.321, 18.961], [0.349, 1.473, 13.113], [0.865, 6.907, 12.026], [9.511, 2.936, 14.963], [3.805, 8.008, 16.66], [4.572, 4.843, 12.759], [8.115, 6.224, 15.57], [6.472, 9.424, 12.426], [4.52, 0.94, 15.289], [9.798, 6.053, 16.826], [2.463, 0.539, 16.994], [0.678, 10.188, 15.033]]}, "structure_after_r2SCAN": {"cell_angstrom": [10.5, 10.5, 28.0], "elements": "Si O Si O O O O O O Si O O O O Si Si O Si O Si O O O O Si O Si Si O O Si O O Si Si Si O O O Si O Si O O O Si Si Si Si O O O O O O O O O O O Si Si O O Si O O Si O O O O Hf O O O O O O O O O O O Hf Hf Hf O Hf O O O O O Hf Hf O O Hf O Hf O O O Hf O O O O Hf Hf O O Hf O O O O Hf Hf O O Hf Hf O O Hf O O Hf O O O Hf Hf O O O Hf O Hf O Hf O O O O Po O Po Po O Po O O O", "tags": "111010101100101011100001100001100000100110101101111001101110001000011100111121222112111212221112212122221211222122212111211211122111122112212222111111111111", "positions_angstrom": [[3.254, 9.602, 11.868], [10.243, 1.242, 10.509], [1.518, 0.406, 13.674], [9.895, 1.526, 6.296], [6.242, 3.368, 12.67], [2.95, 8.216, 5.573], [7.83, 9.813, 14.856], [3.954, 6.67, 8.998], [8.987, 2.987, 12.319], [9.694, 1.498, 12.023], [7.539, 0.433, 5.527], [5.524, 9.154, 5.498], [2.938, 1.084, 14.002], [8.316, 4.594, 7.939], [6.924, 8.967, 10.943], [4.426, 3.384, 8.821], [3.927, 0.592, 11.531], [7.208, 4.534, 9.074], [2.064, 2.279, 10.583], [0.412, 2.685, 6.838], [1.203, 8.597, 7.485], [1.874, 0.763, 8.463], [1.94, 2.366, 6.422], [7.168, 6.012, 9.721], [8.171, 6.313, 10.952], [10.326, 4.081, 6.273], [7.068, 9.426, 5.968], [8.041, 10.284, 8.568], [0.317, 2.795, 8.467], [5.71, 8.376, 10.065], [3.507, 2.153, 11.338], [9.375, 7.399, 7.519], [2.1, 6.208, 7.068], [9.219, 7.242, 5.901], [4.06, 9.236, 6.228], [2.875, 1.327, 7.273], [3.45, 3.181, 12.607], [3.12, 4.274, 8.493], [8.546, 5.795, 5.576], [7.577, 3.749, 11.89], [6.32, 5.735, 16.85], [1.636, 7.568, 6.295], [8.082, 7.875, 11.204], [5.764, 4.244, 8.468], [7.552, 3.503, 10.278], [7.29, 10.429, 13.468], [8.265, 1.59, 6.404], [4.293, 8.246, 9.284], [0.494, 6.743, 10.518], [4.573, 2.913, 10.351], [7.582, 10.177, 10.088], [0.289, 7.352, 5.368], [3.415, 0.221, 6.229], [9.666, 5.826, 10.636], [8.146, 4.437, 14.921], [9.588, 9.929, 8.232], [7.672, 5.366, 12.171], [3.25, 8.85, 10.395], [8.569, 0.496, 12.59], [7.849, 1.303, 7.983], [10.303, 8.498, 8.282], [2.657, 5.803, 8.542], [1.49, 5.887, 9.611], [7.112, 9.356, 7.6], [8.732, 4.411, 6.395], [4.313, 8.902, 7.779], [8.168, 8.371, 5.367], [0.986, 1.727, 9.51], [1.733, 9.94, 12.366], [0.08, 8.128, 9.805], [4.19, 2.051, 7.919], [7.878, 3.098, 5.902], [0.933, 6.304, 13.733], [10.017, 3.68, 16.778], [1.258, 6.195, 18.637], [5.16, 5.824, 14.538], [1.179, 4.567, 22.46], [8.05, 3.386, 18.488], [4.681, 4.568, 22.46], [1.18, 9.816, 22.461], [9.932, 2.158, 20.451], [4.648, 1.09, 18.864], [6.558, 1.271, 16.622], [8.18, 9.815, 22.46], [7.982, 10.295, 16.845], [3.647, 7.473, 14.696], [6.484, 7.089, 18.287], [4.682, 9.816, 22.46], [3.03, 7.423, 18.028], [6.431, 10.133, 20.641], [6.429, 2.16, 20.451], [9.932, 10.133, 20.64], [1.447, 8.669, 18.026], [4.875, 3.148, 15.092], [1.242, 4.728, 17.103], [2.93, 8.666, 22.031], [4.677, 7.376, 22.398], [6.871, 8.758, 17.421], [9.932, 3.416, 22.033], [9.457, 6.734, 13.823], [4.681, 6.001, 20.93], [8.183, 4.566, 22.461], [8.183, 7.374, 22.401], [4.682, 2.126, 22.407], [10.121, 7.498, 18.312], [2.93, 4.885, 20.642], [4.618, 6.453, 18.823], [3.909, 8.71, 13.085], [9.932, 4.88, 20.638], [6.431, 3.416, 22.034], [9.932, 8.665, 22.032], [8.149, 0.809, 18.769], [1.181, 7.374, 22.405], [4.682, 0.754, 20.935], [2.925, 7.412, 20.447], [1.13, 3.477, 18.633], [1.182, 2.125, 22.406], [2.762, 3.512, 16.71], [4.608, 4.636, 16.407], [0.926, 10.349, 16.971], [2.933, 2.163, 20.452], [0.662, 4.442, 14.66], [9.75, 2.387, 18.394], [2.931, 3.418, 22.035], [1.056, 0.945, 18.763], [1.718, 7.666, 14.833], [2.925, 2.157, 18.289], [6.432, 4.883, 20.642], [6.432, 7.409, 20.449], [6.422, 2.256, 18.396], [2.92, 5.752, 13.554], [9.737, 1.157, 16.678], [4.896, 3.514, 18.029], [8.182, 0.751, 20.933], [1.18, 6.003, 20.931], [9.612, 9.114, 17.309], [6.138, 1.016, 13.781], [8.181, 2.124, 22.403], [1.182, 0.753, 20.934], [2.968, 5.976, 16.563], [8.183, 6.0, 20.931], [9.934, 7.408, 20.449], [6.431, 8.666, 22.03], [2.932, 10.137, 20.643], [8.329, 6.538, 18.778], [0.436, 1.552, 13.09], [1.116, 7.023, 11.936], [9.673, 3.091, 14.912], [4.018, 8.286, 16.509], [4.653, 4.823, 12.745], [8.319, 6.395, 15.4], [6.545, 9.411, 12.431], [4.671, 1.158, 15.217], [10.036, 6.34, 16.594], [2.721, 0.806, 16.837], [0.856, 10.262, 14.966]]}, "run_times": ["melt and quench of 2 cells with the learned potential PET-MAD, 64 runs (156 atoms): 1,996 to 5,693 s each on 4 vCPUs (AMD EPYC, Intel Xeon).", "r²SCAN relaxation, 128 runs (156 atoms): 351 to 2,498 s each on 16 vCPUs (AMD EPYC, Intel Xeon).", "HSE06 single point, 4 runs (156 atoms): 860 to 1,402 s each on 16 vCPUs (AMD EPYC, Intel Xeon)."]}